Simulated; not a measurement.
{"material": "amorphous SiO₂/largely crystalline HfO₂ with an oxide layer of 75% Ho and 25% Nb", "family": "dipole layers between amorphous silica and largely crystalline hafnia", "design": {"dopant": "Nb", "codopant": "Ho", "share": 75}, "added_cations_1e14_per_cm2": {"Ho": 5.44, "Nb": 1.81}, "method": "Learned potentials made this structure. NEP89 quenched the two films, and PET-MAD relaxed them, and then, with every mass set to 25 u, melted the middle of the stack at 5000 K, held it at 3200 K for 4.5 ps, cooled it to 1400 K in 9 ps and then to 100 K, and relaxed it. r²SCAN in our DFT code at 500 eV (PAW, Γ point, dipole correction) then relaxed it for up to 12 steps, towards 0.12 eV/Å. Atoms tagged 0 stayed where the potentials put them, and those tagged 2 moved as one body. The undoped stacks' and crystalline oxides' values were calculated beforehand in our DFT code, with the same PAW files. A threshold shift is the vacuum step of a blank, which is the same stack with a layer of HfO₂, less this stack's. The learned potential is poor for open 4f shells, so it melted Y in place of Ho, and only the DFT relaxation tells the two apart. There Ho is trivalent, with its 4f electrons held in the core, so their levels are left out of the gap.", "check_against_measurements": "This method missed its check: for six elements, differences between mean shifts were 0.32 V off, where 0.25 was allowed and predicting no change gives 0.44. That supports a large change's direction, and not its size. The other quantities are unchecked. No measured shift was compared for Ho. No measured shift was compared for Nb.", "limits": "There is no silicon channel, gate metal or fixed charge, and the layer was put at the interface by hand. The potentials have no explicit long-range electrostatics. PET-MAD's energies favour large dipoles more than r²SCAN's do, so it probably exaggerates differences between layers. The slab's free faces can set its gap. The melt's height is fixed by an assumed volume for each oxide, which the added thickness mostly repeats.", "note": "This is one small glass. Its step scatters from glass to glass by 0.6 to 1.2 V, depending on the layer, so only the mean of many is a prediction. A state's shares are as our DFT code divides it among the atoms, and another division would give other shares.", "caution": "Some of these results are doubtful; see the notes after them.", "zero_of_the_shifts": "The blank only adds HfO₂ to HfO₂, which should shift nothing, yet its vacuum step lies 0.26 ± 0.05 V from that of the stack with no layer, for an unknown cause. So the zero of these shifts is unsure by about that much, and those from the blank were mostly more negative than the measured ones.", "threshold_shift_of_all_cells_V": {"mean": -0.393, "standard_error": 0.077, "cells": 127, "mean_from_the_stack_with_no_layer": -0.137}, "r2SCAN": {"vacuum_step_hafnia_less_silica_eV": -0.885, "slab_gap_eV": 3.664, "highest_filled_state_shares": {"Si": 0.0, "O": 0.95, "Hf": 0.05, "Ho": 0.0, "Nb": 0.0}, "lowest_empty_state_shares": {"Si": 0.01, "O": 0.34, "Hf": 0.05, "Ho": 0.02, "Nb": 0.58}, "threshold_shift_V": -1.028, "largest_force_left_eV_per_angstrom": 0.035, "dopants": {"Ho": {"effective_coordination_number": 5.29, "oxygen_bond_angstrom": 2.271, "share_of_its_oxygens_on_Si": 0.26, "share_of_its_oxygens_on_Hf": 0.57}, "Nb": {"effective_coordination_number": 5.0, "oxygen_bond_angstrom": 1.941, "share_of_its_oxygens_on_Si": 0.18, "share_of_its_oxygens_on_Hf": 0.55}}, "Si_O_Si_bridges": 45, "oxygens_on_one_Si": 6, "O_O_bonds": 0}, "structure_from_the_learned_potentials": {"cell_angstrom": [10.5, 10.5, 29.0], "elements": "Si Si O O O O Si Si O Si Si Si O O Si O O O O O Si Si Si O Si Si O O Si Si O Si O O O O O Si Si O O O O O O O O O O O Si O Si O O O Si O O O Si O O O O O O O O Si Si O O O O O O O O Hf Hf O Hf Hf O O Hf O O Hf Hf O O O Hf O O O O O O O Hf O O Hf Hf Hf Hf O O Hf Hf O O O Hf Hf O O O O O O Hf O O Hf Hf O O O O Hf O O Hf O O O Hf O Hf O O O Ho O O Ho O Ho Ho O Ho O O O O Nb Nb Ho O O O O", "tags": "0101000101110111110101010110000011101111000110111011010110100001100110101222221122222221122112121212111111122221122122211121221212122111112211111111111111111111111111", "positions_angstrom": [[0.085, 1.847, 6.138], [1.048, 8.153, 9.167], [5.733, 1.923, 8.8], [1.26, 2.223, 10.971], [9.48, 2.924, 5.506], [9.494, 8.159, 6.078], [8.336, 3.964, 6.133], [0.658, 9.059, 14.027], [6.788, 7.422, 5.848], [2.872, 2.18, 11.015], [6.892, 1.472, 9.812], [2.417, 9.688, 11.602], [6.843, 3.628, 5.559], [3.404, 5.955, 11.599], [4.306, 7.3, 11.237], [3.057, 4.795, 14.062], [5.782, 7.066, 11.83], [9.506, 8.916, 13.887], [8.656, 5.58, 6.029], [8.066, 6.774, 13.101], [0.212, 9.227, 6.429], [0.219, 3.439, 11.225], [4.4, 2.756, 8.405], [9.86, 2.192, 14.851], [8.275, 7.118, 6.51], [8.691, 7.24, 9.667], [1.548, 9.086, 10.383], [4.267, 8.167, 5.066], [3.259, 9.254, 5.817], [3.869, 7.798, 8.185], [1.657, 8.867, 5.705], [5.261, 3.991, 5.82], [7.532, 1.808, 13.633], [7.935, 6.099, 10.572], [1.134, 9.852, 15.389], [4.216, 2.88, 5.195], [3.603, 8.604, 11.951], [7.787, 9.812, 11.31], [7.058, 6.04, 12.005], [3.538, 2.956, 9.742], [1.594, 2.156, 5.589], [10.28, 0.24, 5.942], [2.362, 7.375, 8.613], [4.576, 7.696, 9.658], [1.351, 9.915, 12.796], [8.092, 7.309, 8.13], [8.357, 1.534, 9.115], [3.192, 0.604, 11.212], [8.819, 0.52, 11.701], [3.715, 9.208, 7.387], [8.281, 1.98, 12.21], [8.479, 8.64, 10.476], [5.203, 6.975, 5.745], [1.158, 4.586, 11.952], [8.313, 3.641, 7.714], [7.186, 9.306, 12.755], [8.016, 8.259, 13.771], [0.012, 2.103, 7.739], [10.333, 7.121, 9.555], [4.516, 6.73, 7.185], [3.172, 1.799, 5.866], [5.078, 5.465, 5.12], [3.427, 1.845, 7.477], [1.322, 7.617, 14.193], [9.984, 3.665, 9.785], [3.462, 0.288, 5.309], [4.916, 3.97, 7.432], [3.422, 3.215, 12.19], [6.628, 10.459, 10.358], [9.313, 2.744, 8.607], [2.731, 4.737, 12.468], [0.502, 9.185, 8.047], [8.148, 0.835, 18.61], [4.32, 4.349, 22.121], [1.844, 2.593, 23.879], [4.652, 6.098, 23.932], [9.902, 2.591, 23.933], [1.844, 6.096, 23.879], [2.744, 0.514, 18.061], [9.544, 6.337, 18.346], [3.21, 9.595, 22.406], [7.092, 9.597, 23.877], [5.798, 7.844, 23.507], [0.546, 4.341, 23.508], [4.32, 0.846, 22.122], [1.792, 7.846, 21.92], [0.545, 7.842, 23.507], [8.673, 5.773, 16.603], [5.957, 4.842, 17.992], [0.548, 0.842, 23.508], [8.46, 9.594, 22.405], [2.895, 2.603, 20.281], [10.305, 4.274, 18.193], [9.572, 0.843, 22.121], [5.811, 2.752, 17.167], [7.043, 7.842, 21.92], [2.82, 4.612, 18.165], [1.844, 9.594, 23.879], [0.408, 9.591, 19.948], [7.094, 6.097, 23.88], [6.509, 4.662, 12.581], [2.971, 9.627, 20.228], [6.715, 4.462, 19.907], [5.608, 6.138, 20.184], [8.373, 2.805, 16.932], [1.545, 7.901, 19.821], [1.626, 4.298, 19.8], [3.209, 6.098, 22.406], [5.795, 0.844, 23.508], [4.652, 9.595, 23.932], [7.09, 2.594, 23.877], [4.21, 9.609, 18.388], [9.435, 9.686, 18.497], [9.903, 6.092, 23.93], [1.792, 4.345, 21.922], [4.036, 6.101, 16.416], [8.459, 2.592, 22.407], [8.46, 6.093, 22.405], [4.65, 2.598, 23.934], [8.186, 9.509, 20.275], [5.865, 2.714, 19.321], [5.457, 0.677, 18.038], [9.57, 4.34, 22.122], [0.163, 0.929, 18.248], [3.21, 2.597, 22.405], [7.042, 0.844, 21.921], [2.944, 7.8, 18.348], [5.795, 4.346, 23.509], [9.475, 2.464, 18.78], [7.04, 4.346, 21.923], [5.539, 7.722, 18.105], [1.792, 0.847, 21.921], [9.571, 7.844, 22.118], [6.819, 7.878, 19.764], [8.208, 5.942, 19.955], [2.965, 6.057, 20.292], [6.607, 0.808, 19.793], [8.185, 2.846, 20.282], [4.321, 7.847, 22.119], [9.902, 9.592, 23.932], [1.693, 0.895, 19.757], [0.484, 6.143, 19.848], [4.216, 6.14, 18.608], [5.618, 9.529, 19.971], [0.292, 7.963, 17.932], [4.023, 2.924, 16.414], [2.047, 7.85, 16.217], [9.5, 3.046, 12.224], [8.236, 7.957, 18.289], [2.546, 1.046, 15.882], [8.941, 10.298, 16.383], [10.069, 4.158, 15.896], [5.527, 3.023, 13.785], [1.538, 3.088, 15.991], [5.442, 10.028, 14.91], [7.05, 2.385, 11.167], [6.241, 4.076, 15.506], [1.26, 5.668, 16.171], [3.898, 9.397, 16.261], [2.785, 4.552, 16.077], [8.434, 1.357, 15.612], [6.517, 6.156, 16.193], [0.451, 2.622, 20.118], [6.439, 1.317, 15.77], [4.17, 1.085, 14.281], [7.002, 8.187, 15.041]]}, "structure_after_r2SCAN": {"cell_angstrom": [10.5, 10.5, 29.0], "elements": "Si Si O O O O Si Si O Si Si Si O O Si O O O O O Si Si Si O Si Si O O Si Si O Si O O O O O Si Si O O O O O O O O O O O Si O Si O O O Si O O O Si O O O O O O O O Si Si O O O O O O O O Hf Hf O Hf Hf O O Hf O O Hf Hf O O O Hf O O O O O O O Hf O O Hf Hf Hf Hf O O Hf Hf O O O Hf Hf O O O O O O Hf O O Hf Hf O O O O Hf O O Hf O O O Hf O Hf O O O Ho O O Ho O Ho Ho O Ho O O O O Nb Nb Ho O O O O", "tags": "0101000101110111110101010110000011101111000110111011010110100001100110101222221122222221122112121212111111122221122122211121221212122111112211111111111111111111111111", "positions_angstrom": [[0.085, 1.847, 6.138], [1.079, 8.188, 9.172], [5.733, 1.923, 8.8], [1.3, 2.338, 10.973], [9.48, 2.924, 5.506], [9.494, 8.159, 6.078], [8.336, 3.964, 6.133], [0.765, 9.32, 13.922], [6.788, 7.422, 5.848], [2.911, 2.31, 11.002], [6.906, 1.527, 9.793], [2.485, 9.83, 11.516], [6.843, 3.628, 5.559], [3.45, 6.098, 11.466], [4.363, 7.444, 11.2], [3.105, 5.075, 13.929], [5.82, 7.218, 11.836], [9.624, 9.071, 13.813], [8.656, 5.58, 6.029], [8.057, 6.932, 13.168], [0.212, 9.227, 6.429], [0.265, 3.567, 11.156], [4.4, 2.756, 8.405], [9.948, 2.662, 14.704], [8.275, 7.118, 6.51], [8.734, 7.332, 9.652], [1.62, 9.17, 10.324], [4.267, 8.167, 5.066], [3.259, 9.254, 5.817], [3.869, 7.798, 8.185], [1.657, 8.867, 5.705], [5.261, 3.991, 5.82], [7.614, 1.987, 13.554], [7.989, 6.249, 10.612], [1.273, 10.166, 15.242], [4.216, 2.88, 5.195], [3.66, 8.752, 11.894], [7.88, 9.938, 11.245], [7.097, 6.196, 12.016], [3.548, 3.071, 9.712], [1.594, 2.156, 5.589], [10.28, 0.24, 5.942], [2.362, 7.375, 8.613], [4.627, 7.792, 9.619], [1.398, 10.161, 12.66], [8.092, 7.309, 8.13], [8.367, 1.529, 9.085], [3.266, 0.736, 11.122], [8.889, 0.671, 11.623], [3.715, 9.208, 7.387], [8.335, 2.132, 12.116], [8.565, 8.78, 10.384], [5.203, 6.975, 5.745], [1.201, 4.746, 11.833], [8.313, 3.641, 7.714], [7.296, 9.45, 12.685], [8.114, 8.469, 13.741], [0.012, 2.103, 7.739], [10.368, 7.164, 9.575], [4.516, 6.73, 7.185], [3.172, 1.799, 5.866], [5.078, 5.465, 5.12], [3.427, 1.845, 7.477], [1.499, 7.914, 14.067], [10.016, 3.719, 9.715], [3.462, 0.288, 5.309], [4.916, 3.97, 7.432], [3.449, 3.378, 12.148], [6.651, 10.534, 10.366], [9.313, 2.744, 8.607], [2.774, 4.91, 12.353], [0.502, 9.185, 8.047], [8.298, 1.305, 18.381], [4.449, 4.836, 21.91], [1.972, 3.08, 23.668], [4.781, 6.586, 23.722], [10.031, 3.078, 23.723], [1.973, 6.583, 23.669], [2.895, 0.973, 17.851], [9.704, 6.812, 18.14], [3.338, 10.082, 22.195], [7.221, 10.084, 23.667], [5.926, 8.332, 23.297], [0.675, 4.828, 23.298], [4.449, 1.334, 21.911], [1.921, 8.333, 21.71], [0.674, 8.329, 23.297], [8.797, 6.189, 16.443], [6.06, 5.267, 17.819], [0.677, 1.329, 23.298], [8.589, 10.081, 22.195], [3.034, 3.077, 20.06], [10.474, 4.732, 18.025], [9.701, 1.33, 21.91], [5.914, 3.193, 17.043], [7.172, 8.329, 21.71], [2.993, 5.022, 17.992], [1.972, 10.081, 23.668], [0.538, 10.062, 19.732], [7.223, 6.584, 23.67], [6.571, 4.79, 12.511], [3.101, 10.108, 20.025], [6.868, 4.92, 19.711], [5.746, 6.593, 19.996], [8.505, 3.299, 16.79], [1.679, 8.373, 19.616], [1.743, 4.764, 19.602], [3.338, 6.585, 22.196], [5.924, 1.332, 23.298], [4.78, 10.082, 23.722], [7.219, 3.081, 23.667], [4.34, 10.059, 18.224], [9.591, 10.157, 18.272], [10.032, 6.579, 23.72], [1.921, 4.832, 21.712], [4.149, 6.517, 16.223], [8.588, 3.079, 22.196], [8.589, 6.58, 22.195], [4.778, 3.085, 23.723], [8.303, 10.012, 20.057], [6.01, 3.148, 19.182], [5.599, 1.118, 17.87], [9.699, 4.828, 21.911], [0.318, 1.411, 18.032], [3.339, 3.084, 22.195], [7.171, 1.331, 21.711], [3.107, 8.253, 18.173], [5.924, 4.833, 23.299], [9.623, 2.93, 18.599], [7.169, 4.833, 21.712], [5.705, 8.143, 17.904], [1.921, 1.334, 21.71], [9.7, 8.331, 21.908], [6.971, 8.326, 19.552], [8.344, 6.419, 19.742], [3.095, 6.527, 20.085], [6.773, 1.227, 19.6], [8.335, 3.328, 20.083], [4.45, 8.334, 21.909], [10.031, 10.079, 23.722], [1.837, 1.376, 19.544], [0.615, 6.623, 19.655], [4.363, 6.588, 18.427], [5.753, 9.962, 19.78], [0.474, 8.418, 17.718], [4.176, 3.305, 16.146], [2.249, 8.223, 16.059], [9.53, 3.212, 12.136], [8.416, 8.43, 18.103], [2.67, 1.397, 15.694], [9.057, 10.722, 16.154], [10.192, 4.59, 15.765], [5.608, 3.265, 13.799], [1.659, 3.469, 15.876], [5.64, 10.412, 14.872], [7.093, 2.506, 11.09], [6.401, 4.466, 15.371], [1.388, 6.069, 16.049], [4.038, 9.811, 16.115], [2.89, 4.929, 15.937], [8.542, 1.822, 15.481], [6.647, 6.518, 16.031], [0.586, 3.081, 19.945], [6.529, 1.787, 15.649], [4.301, 1.359, 14.151], [7.112, 8.527, 15.012]]}, "notes_on_the_results": {"known_limit": "Where our DFT code holds a lanthanide's 4f shell in the core, it uses pslibrary's PAW files with an added f projector. That projector was set by agreement with VASP, so a repeat in VASP isn't wholly independent. "}, "run_times": ["melt and quench of 2 cells with the learned potential PET-MAD, 64 runs (166 atoms): 2,017 to 4,886 s each on 4 vCPUs (AMD EPYC, Intel Xeon).", "r²SCAN relaxation in our DFT code, 128 runs (166 atoms): 128 to 1,450 s each on 16 vCPUs (AMD EPYC, Intel Xeon).", "HSE06 single point in our DFT code, 4 runs (166 atoms): 413 to 630 s each on 16 vCPUs (AMD EPYC)."]}